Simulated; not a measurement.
{"subject": "Segregation of S in place of Si to the coincidence interface of B20 CoSi(001) with bcc Ta(110)", "series": ["Guests in place of Si at the coincidence interface of B20 CoSi(001) with bcc Ta(110), in which the guest changes", "S in place of Si at the interfaces of CoSi (B20), in which the other material or the faces that meet changes"], "method": "Plane-wave PAW r²SCAN, at a cutoff of 510 eV, with no spin–orbit coupling, zero-point energy or entropy. The periodic cell has 204 sites and one guest for every 1.15 nm² of the interface, 8.8 Å from its images. Its size is fixed, and its second interface, whose atoms are held, is 13.6 Å away across the CoSi. The learned potential PET-MAD proposed forms at the interface from 77 starts. r²SCAN relaxed 7 of those forms, mostly the likeliest to be lowest. The perfect crystal, in a cell of 128 sites, was searched likewise. Throughout, the perfect crystal included, the guest replaces one Si atom. It may prefer another sort of site, which isn't compared here. A guest beside a vacancy wasn't tried, and a large one may lie lower there. Nor was it tried on the sites of the Ta or inside that, where it may lie lower. Relaxations ran to 0.015 eV/Å, looser than the program's default, on 3 k-points with a Gaussian smearing of 0.25 eV. Each energy is a single point on 22 k-points, at a smearing of 0.15 eV, with a search for lower electronic states, extrapolated to no smearing. In those the program solves a few k-points and interpolates to the rest, which isn't its default, and the search's trials take a coarser mesh. The other cells' meshes are about as dense. The other methods are such single points on r²SCAN's lowest structures, scaled to their own volume of CoSi: PBEsol (390 eV, lengths × 1.0007) and RPBE (390 eV, lengths × 1.0174). Neighbours are an element's atoms up to 1.25 times as far as its nearest. A segregation energy is a form's energy less that of the guest's lowest form in the perfect crystal, so a negative one means that the interface binds it. Whether the guest would dissolve or precipitate isn't tested.", "known_errors": "In our tests on 6 cases at interfaces, twice the area moved the lowest segregation energy by 0.04 eV on average (8% of the mean size, and at most 0.11 eV), and the change in the work of separation by 0.07 eV on average (8% of the mean size, and at most 0.18 eV). Harder searches on other potentials found a form over 0.05 eV lower, in the bulk or at the interface, in none of 20 random cases, and on the faces in 4 of 20. None of those tests had a compound wire or SiO2. ", "lab_check": "Too few measurements could be compared to pass or fail our segregation energies at interfaces. Against the only one, a loosely measured enthalpy at Al's interface with Al₂O₃, r²SCAN bound the guest too weakly, by 57% of the measured size.", "clean_interface": {"method": "r²SCAN", "surface_cells_of_wire_and_partner": [6, 15], "angle_between_their_shortest_lattice_vectors_deg": 1.0, "wire_strain_percent": 0, "partner_principal_strains_percent": [2.7, -3.2], "wire_thickness_A": 13.6, "partner_thickness_A": 9.3, "wire_atoms_in_a_full_layer": 24, "wire_atoms_added_at_the_interface": 0, "wires_outer_layers": [{"atoms": 24, "spacing_from_the_partners_first_layer_A": 2.4}], "pairs_across_the_interface": {"Co-Ta": {"shortest_A": 2.35, "within_3.55_A": {"pairs_per_nm2": 30.4, "mean_A": 2.98}}, "Si-Ta": {"shortest_A": 2.47, "within_3.37_A": {"pairs_per_nm2": 27.8, "mean_A": 2.87}}}, "work_of_separation_J_m2": 3.81, "work_of_parting_one_layer_within_the_wire_J_m2": 3.12, "doubts": ["Some of these results are doubtful; see the notes after them."], "found_by": "learned potentials' searches over translations and the number of the wire's formula units, with the lowest forms relaxed in r²SCAN. The orientation and termination were chosen, and the interface was kept sharp.", "notes_on_the_results": {"doubts": ["It has an electronic state 0.09 eV a cell below the one in which it was relaxed."]}}, "doubts": ["Some of these results are doubtful; see the notes after them."], "in_the_perfect_crystal": [{"form": "in place of Si", "r²SCAN": {"site_without_the_guest": {"neighbours": "7 Co at a mean 2.35 Å and 6 Si at a mean 2.71 Å", "Voronoi_volume_A3": 10.6}, "guest_to_neighbours_A": {"Co": [2.23, 2.23, 2.23, 2.27, 2.38, 2.38, 2.38], "Si": [2.77, 2.78, 2.78, 2.81, 2.81, 2.81]}, "guest_Voronoi_volume_A3": 10.4, "largest_move_of_the_host_A": 0.08, "guest_Bader_charge_e": -0.69}}], "at_the_interface": [{"form": "in place of Si, 0.4 Å from the plane", "such_places_per_nm2": 0.87, "r²SCAN": {"site_without_the_guest": {"neighbours": "5 Co at a mean 2.34 Å, 3 Ta at a mean 2.73 Å and 3 Si at a mean 2.73 Å", "Voronoi_volume_A3": 11.9}, "guest_off_that_site_A": 0.87, "guest_to_neighbours_A": {"Co": [2.08, 2.11], "Ta": [2.31, 2.43, 2.57, 2.77]}, "guest_Voronoi_volume_A3": 12.6, "largest_move_of_the_host_A": 0.27, "guest_Bader_charge_e": -1.09, "segregation_energy_eV": -1.8}}, {"form": "in place of Si, 0.6 Å from the plane (the roomiest site)", "such_places_per_nm2": 0.87, "r²SCAN": {"site_without_the_guest": {"neighbours": "5 Co at a mean 2.39 Å, 5 Si at a mean 2.91 Å and 4 Ta at a mean 3.08 Å", "Voronoi_volume_A3": 13.0}, "guest_off_that_site_A": 0.71, "guest_to_neighbours_A": {"Co": [2.24, 2.31, 2.33], "Ta": [2.43, 2.49, 2.68], "Si": [2.8, 2.98, 3.31, 3.46]}, "guest_Voronoi_volume_A3": 13.4, "largest_move_of_the_host_A": 0.15, "guest_Bader_charge_e": -1.0, "segregation_energy_eV": -1.71}}, {"form": "in place of Si, 1.3 Å from the plane", "such_places_per_nm2": 0.87, "r²SCAN": {"site_without_the_guest": {"neighbours": "5 Co at a mean 2.25 Å, 2 Ta at a mean 2.74 Å and 3 Si at a mean 2.55 Å", "Voronoi_volume_A3": 10.9}, "guest_to_neighbours_A": {"Co": [2.08, 2.17, 2.19, 2.2, 2.4], "Ta": [2.35, 2.92], "Si": [2.62, 2.69, 2.77]}, "guest_Voronoi_volume_A3": 10.7, "largest_move_of_the_host_A": 0.24, "guest_Bader_charge_e": -0.92, "segregation_energy_eV": -1.69}}, {"form": "in place of Si, 0.5 Å from the plane", "such_places_per_nm2": 0.87, "r²SCAN": {"site_without_the_guest": {"neighbours": "5 Co at a mean 2.40 Å, 4 Si at a mean 2.82 Å and 3 Ta at a mean 2.89 Å", "Voronoi_volume_A3": 12.8}, "guest_off_that_site_A": 0.82, "guest_to_neighbours_A": {"Co": [2.2, 2.23, 2.45], "Ta": [2.44, 2.46, 2.69, 2.96], "Si": [2.51, 3.06]}, "guest_Voronoi_volume_A3": 13.4, "largest_move_of_the_host_A": 0.15, "guest_Bader_charge_e": -1.04, "segregation_energy_eV": -1.67}}, {"form": "in place of Si, 1.2 Å from the plane", "such_places_per_nm2": 0.87, "r²SCAN": {"site_without_the_guest": {"neighbours": "5 Co at a mean 2.31 Å, 2 Ta at a mean 2.63 Å and 3 Si at a mean 2.56 Å", "Voronoi_volume_A3": 11.4}, "guest_to_neighbours_A": {"Co": [2.19, 2.19, 2.21, 2.28, 2.44], "Ta": [2.34, 2.87], "Si": [2.62, 2.64, 2.75]}, "guest_Voronoi_volume_A3": 11.2, "largest_move_of_the_host_A": 0.1, "guest_Bader_charge_e": -0.93, "segregation_energy_eV": -1.63}}, {"form": "in place of Si, 0.4 Å from the plane", "such_places_per_nm2": 0.87, "r²SCAN": {"site_without_the_guest": {"neighbours": "5 Co at a mean 2.33 Å, 3 Ta at a mean 2.71 Å and 3 Si at a mean 2.67 Å", "Voronoi_volume_A3": 11.7}, "guest_off_that_site_A": 0.84, "guest_to_neighbours_A": {"Co": [2.08, 2.23, 2.3], "Ta": [2.37, 2.44, 2.45]}, "guest_Voronoi_volume_A3": 12.3, "largest_move_of_the_host_A": 0.24, "guest_Bader_charge_e": -1.09, "segregation_energy_eV": -1.55}}, {"form": "in place of Si, 3.3 Å from the plane (the tightest site)", "such_places_per_nm2": 0.87, "r²SCAN": {"site_without_the_guest": {"neighbours": "7 Co at a mean 2.33 Å and 6 Si at a mean 2.75 Å", "Voronoi_volume_A3": 10.4}, "guest_to_neighbours_A": {"Co": [2.16, 2.18, 2.18, 2.19, 2.36, 2.4, 2.57], "Si": [2.59, 2.78, 2.81, 2.89, 2.93, 3.15]}, "guest_Voronoi_volume_A3": 10.3, "largest_move_of_the_host_A": 0.23, "guest_Bader_charge_e": -0.7, "segregation_energy_eV": -0.46}}], "lowest_form": {"segregation_energy_eV": {"r²SCAN": -1.8, "PBEsol": -1.43, "RPBE": -1.58}, "agreement": "The methods agree on the sign. In r²SCAN, PBEsol and RPBE the interface binds the guest. They span 0.37 eV, or 21% of the largest."}, "cohesion": {"method": "The cell is parted between its two materials by 13 Å of vacuum, with a dipole correction, and relaxed. The change in the work of separation is the guest's energy on the faces less that in its lowest form at the interface (Rice and Wang's measure), so a positive one strengthens it and a negative one embrittles it. This is ideal brittle parting, with no plasticity, and it matters only as far as the guest gathers there. r²SCAN relaxed 4 of the potential's forms on the faces. The two materials stay joined at the cell's second interface.", "lab_check": "This sort missed its lab check, of the sign of a guest's effect on adhesion. With the guest in the lowest form that counted on either face, r²SCAN (in some cases r²SCAN+rVV10) had the right sign in 12 of 13 cases where it lowers a measured adhesion, and in 6 of 11 where it raises one (3 of 11 before we found values on oxides' faces unsound, and stopped counting them). With the guest kept on the wire's face those were 9 of 13 and 9 of 11. Most of the measurements are loose, and a bare face can be far more reactive than a real one.", "doubts": ["Some of these results are doubtful; see the notes after them."], "with_the_guest_on_the_face_of_the_wire": {"form": "in place of Si, 0.2 Å beyond the outermost plane of the face of CoSi", "r²SCAN": {"site_without_the_guest": {"neighbours": "5 Co at a mean 2.35 Å and 3 Si at a mean 2.66 Å"}, "guest_off_that_site_A": 0.31, "guest_to_neighbours_A": {"Co": [2.19, 2.25, 2.34, 2.4, 2.64], "Si": [2.88, 2.91, 3.0]}, "largest_move_of_the_host_A": 0.14, "guest_Bader_charge_e": -0.7, "change_in_work_function_eV": -0.06, "segregation_energy_eV": -2.52}, "change_in_work_of_separation_eV_per_guest": {"r²SCAN": -0.73, "PBEsol": -0.69, "RPBE": -0.69}, "at_this_coverage": {"r²SCAN": {"J_m2": -0.1, "percent_of_the_clean_work": -2.7}}, "agreement": "The methods agree on the sign. In r²SCAN, PBEsol and RPBE it lowers the work of this parting, which isn't the easiest. They span 0.04 eV, or 5% of the largest."}, "with_the_guest_on_the_face_of_the_other_material": {"form": "1.6 Å beyond the outermost plane of the face of Ta, with one Si site left empty on the other face", "r²SCAN": {"site_without_the_guest": {"neighbours": "5 Co at a mean 2.35 Å and 3 Si at a mean 2.66 Å"}, "guest_to_neighbours_A": {"Ta": [2.42, 2.42, 2.8, 2.8]}, "largest_move_of_the_host_A": 0.13, "guest_Bader_charge_e": -1.1, "change_in_work_function_eV": 0.02, "segregation_energy_eV": -3.83}, "change_in_work_of_separation_eV_per_guest": {"r²SCAN": -2.03, "PBEsol": -1.29, "RPBE": -1.85}, "at_this_coverage": {"r²SCAN": {"J_m2": -0.28, "percent_of_the_clean_work": -7.4}}, "agreement": "The methods agree on the sign. In r²SCAN, PBEsol and RPBE it lowers the work of separation of the interface. They span 0.74 eV, or 36% of the largest."}, "notes_on_the_results": {"doubts": ["In r²SCAN and RPBE, on the faces, the cell without the guest is magnetic, which may be an artefact.", "The clean CoSi parts more easily within itself, so this isn't where the joint would break, and its own atoms may also gain by staying on the other face."]}}, "structure": {"about": "The lowest form at the interface, relaxed in r²SCAN, in Å, from the guest outwards. The interface is normal to z.", "cell": [[8.764, 0.0, 0.0], [-4.382, 13.147, 0.0], [-0.828, -0.681, 22.894]], "atoms": "S 0.00 0.00 0.00; Co 1.37 -0.31 -1.53; Co 0.02 1.98 -0.73; Ta -1.19 -1.24 1.54; Ta 0.99 1.46 1.67; Ta 1.90 -1.17 1.28; Co 0.17 -2.54 -0.54; Ta -2.01 1.45 1.25; Co -0.80 0.64 -2.84; Si 2.28 2.07 -0.69; Si 0.00 -1.59 -2.76; Si -2.13 1.92 -1.48; Si -2.12 -2.41 -0.93; Co -3.08 -0.33 -1.35; Si 2.23 -2.49 -1.32; Si 3.55 -0.21 -0.64; Ta -0.12 0.11 3.87; Si 1.44 0.63 -3.62; Si 0.08 2.79 -2.89; Ta -0.25 -3.75 1.59; Si -0.94 4.06 -0.82; Ta 0.14 4.09 1.40; Ta 3.83 1.34 1.56; Ta -3.94 -1.25 1.45; Co -2.09 -1.53 -3.65; Co 3.54 0.70 -2.73; Co 1.36 4.06 -1.48; Co 2.31 -1.55 -3.66; Ta 0.81 -2.48 3.81; Co -0.82 -3.74 -2.68; Si -2.98 0.57 -3.57; Ta -0.98 2.72 3.70; Co -4.19 2.04 -0.65; Ta 2.83 0.08 3.84; Ta 2.61 -3.75 1.40; Ta -3.01 0.12 3.78; Si -0.88 -4.83 -0.61; Si -0.77 -0.23 -4.99; Co 4.35 -2.54 -0.61; Ta -2.19 -2.54 3.81; Co 1.37 -4.76 -1.32; Ta 1.98 2.77 3.83; Ta 2.95 3.98 1.42; Co -2.07 2.85 -3.77; Ta -2.94 4.09 1.12; Co 2.30 2.87 -3.78; Co -2.99 4.11 -1.71; Co 0.11 1.94 -5.01; Si 1.39 -3.79 -3.55; Si 4.43 -1.60 -2.76; Co 0.10 -2.47 -4.92; Ta 3.69 -2.52 3.78; Co -0.83 5.06 -2.86; Co 3.55 -3.77 -2.77; Si -4.33 2.77 -2.94; Si -2.94 -3.75 -3.59; Co 1.37 -0.28 -5.85; Ta -3.85 2.77 3.71; Si 3.69 -4.78 -0.68; Si 3.61 -0.23 -4.97; Co 0.15 6.16 -0.72; Ta -1.15 -1.20 6.11; Si 1.39 4.98 -3.69; Ta 0.92 1.43 6.14; Ta -1.30 -5.17 3.71; Ta 0.66 -6.34 1.39; Si -2.14 1.98 -5.85; Ta 1.82 -1.17 6.19; Si 2.24 1.98 -5.85; Ta 1.66 -5.14 3.74; Co -3.01 -0.28 -5.85; Ta -2.00 1.45 6.11; Si -5.12 4.06 -0.98; Si 0.07 -5.97 -2.84; Si -0.77 4.18 -5.08; Ta 1.06 5.41 3.69; Si -2.13 -2.41 -5.80; Si 2.25 -2.42 -5.80; Si -2.14 6.26 -1.14; Ta -1.88 5.33 3.67; Si -0.76 -4.58 -5.01; Si 2.24 6.28 -1.53; Co -4.28 1.90 -5.00; Si -2.93 5.03 -3.75; Ta 5.59 -3.89 1.32; Co 4.49 -2.46 -4.93; Co -0.81 0.65 -7.13; Ta -0.28 -3.87 6.09; Ta 0.02 4.03 6.05; Co -2.09 -5.90 -3.73; Co 2.28 -5.89 -3.72; Si 0.06 -1.60 -7.18; Co 1.37 4.15 -5.94; Ta 3.51 -6.39 1.43; Ta -4.06 -1.23 6.16; Co -4.40 6.10 -0.76; Co 5.77 -4.70 -1.49; Co 1.37 -4.64 -5.90; Ta 2.66 -3.81 6.12; Si 3.62 -4.59 -5.02; Si 0.05 2.81 -7.23; Ta 4.56 -5.12 3.73; Ta -2.87 4.07 6.01; Co -5.21 5.04 -2.96; Co -3.00 4.15 -5.94; Ta -3.21 -3.85 6.06; Si 4.43 -5.97 -2.87; Co 3.56 0.65 -7.12; Ta -4.93 1.39 6.12; Co 0.11 6.33 -5.02; Ta -4.78 5.38 3.69; Co -0.81 -3.72 -7.17; Si 1.42 0.61 -7.98; Si -5.15 4.18 -5.11; Ta -0.14 0.07 8.40; Co -2.08 -1.54 -8.03; Co 2.31 -1.55 -8.04; Si -2.95 0.62 -7.96; Si 4.45 -1.60 -7.18; Ta 0.72 -2.62 8.35; Co -2.08 2.88 -8.08; Co 3.57 -3.73 -7.17; Co -0.82 5.07 -7.21; Co 2.30 2.89 -8.06; Si -4.33 2.82 -7.21; Ta 0.61 -6.49 6.03; Ta -2.95 0.12 8.43; Si -2.13 6.40 -5.89; Si 2.25 6.39 -5.88; Si 1.44 -3.77 -8.04; Ta -0.98 2.71 8.55; Ta 2.00 2.85 8.38; Ta -2.17 -2.59 8.45; Ta -2.28 -6.44 6.03; Ta 2.76 0.14 8.72; Co -4.27 6.35 -5.03; Ta 6.47 -6.50 1.20; Ta -5.78 4.07 6.06; Si 0.06 -5.94 -7.28; Si -0.76 -0.22 -9.38; Co 5.76 -4.63 -5.89; Ta 3.50 -6.48 5.99; Co 0.10 1.94 -9.33; Ta -3.94 2.79 8.31; Si 1.43 5.03 -8.08; Co 0.14 -2.46 -9.33; Ta 3.70 -2.57 8.64; Ta 1.04 5.41 8.26; Si -2.96 5.02 -8.10; Si 3.62 -0.21 -9.31; Ta 1.69 -5.24 8.34; Ta -1.27 -5.14 8.56; Ta -1.89 5.29 8.46; Co -5.20 5.07 -7.22; Co 1.38 -0.30 -10.15; Co 2.31 -5.89 -8.14; Si -0.77 4.19 -9.46; Si 4.45 -5.94 -7.27; Co -4.26 1.95 -9.28; Si -0.76 -4.58 -9.47; Si 2.25 2.01 -10.11; Co -3.01 -0.22 -10.13; Si -2.15 1.99 -10.19; Si 5.82 -3.78 -8.05; Co 4.49 -2.46 -9.34; Si -2.12 -2.37 -10.18; Ta 4.47 -5.23 8.24; Si 2.30 -2.41 -10.23; Si 0.63 -0.03 10.76; Co 1.31 2.04 10.54; Co 1.58 -2.04 10.53; Co -2.91 2.13 10.50; Ta -4.86 5.46 8.45; Co 1.39 4.15 -10.30; Co -2.94 -2.01 10.61; Si 3.64 -4.60 -9.54; Si 0.47 4.22 10.41; Si -0.71 -2.15 11.08; Si 0.54 -4.27 10.48; Co 0.14 6.33 -9.40; Co 1.41 -4.60 -10.32; Si -3.96 0.02 10.68; Co -1.64 -0.01 11.36; Si -0.81 2.12 11.27; Co -3.04 4.12 -10.34; Si -5.15 4.18 -9.51; Si -3.71 4.33 10.45; Co 3.57 0.75 -11.37; Co 6.68 -5.89 -8.15; Si 3.65 -2.20 11.35; Co -4.28 6.32 -9.45; Si -5.20 2.19 10.78; Co -1.58 -4.28 11.35; Co 2.79 -4.37 11.08; Co -1.63 4.42 11.29; Si -2.12 6.38 -10.27; Si 5.14 -4.21 10.43; Si 2.25 6.39 -10.35; Co 1.37 -6.56 10.45; Co 5.75 -4.61 -10.38; Si -0.77 -6.58 11.14; Si 3.66 -6.54 10.72; Co -6.07 4.37 11.11; Co 5.92 -6.47 10.36"}, "notes_on_the_results": {"doubts": ["r²SCAN gives CoSi moments here that are probably that functional's error, and which have moved its values at such interfaces by up to about 30%. So the other methods are the better guide.", "In r²SCAN, at the interface, the cell without the guest is magnetic, which may be an artefact."]}, "run_times": ["relaxations with the learned potential PET-MAD, which propose the guest's sites, 3 runs (128 to 204 atoms): 72 to 451 s each on 16 vCPUs (AMD EPYC, Intel Xeon).", "r²SCAN relaxation, 2 runs (128 atoms): 131 to 195 s each on 8 vCPUs (AMD EPYC).", "r²SCAN single point, with a search for lower electronic states, in the DFT code, 3 runs (128 to 204 atoms): 32 to 359 s each on one H200.", "r²SCAN single point, with a search for lower electronic states, in the DFT code (128 atoms): 523 s on 16 vCPUs (AMD EPYC).", "PBEsol stresses of the perfect crystal, for its lattice, in the DFT code (8 atoms): 11 s on 16 vCPUs (AMD EPYC).", "PBEsol single point, with a search for lower electronic states, in the DFT code, 2 runs (128 atoms): 212 to 222 s each on 16 vCPUs (AMD EPYC, Intel Xeon 6975P-C).", "RPBE stresses of the perfect crystal, for its lattice, in the DFT code (8 atoms): 11 s on 16 vCPUs (AMD EPYC).", "RPBE single point, with a search for lower electronic states, in the DFT code, 2 runs (128 atoms): 240 to 271 s each on 16 vCPUs (AMD EPYC, Intel Xeon 6975P-C).", "r²SCAN relaxation, 2 runs (204 atoms): 19 to 52 s each on one H200.", "r²SCAN relaxation, 8 runs (204 atoms): 376 to 765 s each on 16 vCPUs (AMD EPYC, Intel Xeon).", "r²SCAN single point, with a search for lower electronic states, in the DFT code, 6 runs (204 atoms): 95 to 179 s each on one H100.", "r²SCAN single point, with a search for lower electronic states, in the DFT code, 3 runs (204 atoms): 2,427 to 4,772 s each on 32 vCPUs (AMD EPYC, AMD EPYC 9755, Intel Xeon).", "PBEsol single point, with a search for lower electronic states, in the DFT code, 3 runs (204 atoms): 33 to 71 s each on one H100.", "PBEsol single point, with a search for lower electronic states, in the DFT code, 2 runs (204 atoms): 28 to 53 s each on one H200.", "RPBE single point, with a search for lower electronic states, in the DFT code, 3 runs (204 atoms): 43 to 77 s each on one H100.", "RPBE single point, with a search for lower electronic states, in the DFT code, 2 runs (204 atoms): 33 to 64 s each on one H200.", "r²SCAN relaxation, 5 runs (204 atoms): 51 to 116 s each on one H100."]}